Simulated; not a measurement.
{"formula": "Ba3V2Se8", "space_group": "R-3m", "property": "electronic permittivity and Born charges", "method": {"name": "HSE06 perturbation theory, with the ions held, on the structure from r²SCAN+rVV10", "program": "dft", "known_error": "In our tests of HSE06 on 19 crystals without moments, the electronic permittivity was typically 2% from the measured one, and at worst 35% too low."}, "notes": ["The indices and the reflectance, at normal incidence, hold well below the gap and above the vibrations, and the polarisability is by Clausius and Mossotti's relation. A single permittivity is a mean over directions, and the single index and the reflectance follow from the mean electronic permittivity. The principal indices are listed lowest first, and the birefringence is their spread.", "Tensors have x along a and y in the plane of a and b, and a Born tensor is that of the atom at its site's listed position, with a row for each direction of the field. An element's sites are numbered in the structure's order."], "caution": "Some of these results are doubtful; see the notes after them.", "structure": {"cell": {"a": 6.942, "c": 27.347}, "sites": [["Ba", "3a", 0, 0, 0], ["Ba", "6c", 0, 0, 0.2099], ["V", "6c", 0, 0, 0.4075], ["Se", "6c", 0, 0, 0.3251], ["Se", "18h", 0.1595, 0.8405, 0.1052]], "relaxed_in": "r²SCAN+rVV10", "starting_structure": "a calculated one from the Open Quantum Materials Database"}, "values": {"electronic_permittivity": 7.21, "refractive_index": 2.69, "principal_refractive_indices": [2.549, 2.751, 2.751], "birefringence": 0.202, "reflectance_below_the_gap": 0.209, "electronic_polarisability_Å3_per_formula_unit": 61.2, "electronic_permittivity_tensor": [[7.57, 0, 0], [0, 7.57, 0], [0, 0, 6.5]], "born_charges_e": [{"site": "Ba1", "mean": 2.75, "tensor": [[3.09, 0, 0], [0, 3.09, 0], [0, 0, 2.06]]}, {"site": "Ba2", "mean": 3.32, "tensor": [[3.07, 0, 0], [0, 3.07, 0], [0, 0, 3.83]]}, {"site": "V", "mean": 3.12, "tensor": [[3.42, 0, 0], [0, 3.42, 0], [0, 0, 2.51]]}, {"site": "Se1", "mean": -1.8, "tensor": [[-0.73, 0, 0], [0, -0.73, 0], [0, 0, -3.96]]}, {"site": "Se2", "mean": -2.0, "tensor": [[-3.01, 1.0, 0.98], [1.0, -1.86, -0.57], [0.85, -0.49, -1.14]]}]}, "ground_state": {"method": "r²SCAN+rVV10", "program": "dft", "energy_above_hull_meV_per_atom": 14, "magnetic_order": "none"}, "notes_on_the_results": {"notes": ["Where the gap without exact exchange is narrow or closed, as it is here, HSE06's electronic permittivity can be far off.", "The structure's stability wasn't tested in HSE06. In r²SCAN+rVV10 a vibration at Γ is imaginary, at 31i cm⁻¹.", "The remaining notes are on the crystal's structure and ground state.", "At its size, the gap in r²SCAN+rVV10 is typically 20 to 40% too narrow, by our tests, and can be under half the real one."]}, "run_times": {"this_property": ["HSE06 single point (13 atoms, 25 k-points): 20 s on 16 vCPUs (AMD EPYC).", "HSE06 DFPT permittivity and Born charges with their ground state (13 atoms, 25 k-points, further k-points of its own for the field's response): 87 s on 32 vCPUs (AMD EPYC).", "Together these used 52 vCPU-minutes."]}}